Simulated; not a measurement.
{"formula": "Ti10PdSb5", "space_group": "I422", "property": "electric field gradients and quadrupole couplings", "method": {"name": "r²SCAN", "program": "our DFT code", "known_error": "In our tests on 74 crystals, 83 quadrupole couplings of various elements lay typically 10% from the measured ones, and within 25% four times in five, though small ones can be far off."}, "notes": ["The gradients are for atoms at rest. Vzz is the tensor's principal value of largest size. A coupling is the size of eQVzz/h, for the isotope's tabulated quadrupole moment Q (Stone, IAEA, INDC(NDS)-0833, 2021). A site's number counts its element's sites in the structure's order.", "Spin–orbit coupling is left out, which can move the gradients at and beside Sb. In our tests it moved some heavy elements' by next to nothing, and Bi's in Bi₂Se₃ by over half.", "The gradient at Pd is what is left of large parts that cancel. In our repeats of gradients over 0.3 × 10²¹ V/m² that passed our other checks, our DFT code's and VASP's sizes differed by over a quarter at 3 of 36 sites of Pd and 12 of 55 of Pt."], "caution": "Some of these results are doubtful; see the notes after them.", "values": {"sites": {"Ti1": {"Vzz_1e21_V_per_m2": -2.81, "asymmetry": 0.01, "isotope": "49Ti", "quadrupole_coupling_size_MHz": 16.8, "highest_NQR_line_MHz": 3.6}, "Ti2": {"Vzz_1e21_V_per_m2": -2.45, "asymmetry": 0.32, "isotope": "49Ti", "quadrupole_coupling_size_MHz": 14.6, "highest_NQR_line_MHz": 3.1}, "Pd": {"Vzz_1e21_V_per_m2": 4.74, "asymmetry": 0.0, "isotope": "105Pd", "quadrupole_coupling_size_MHz": 75.6, "highest_NQR_line_MHz": 22.7}, "Sb1": {"Vzz_1e21_V_per_m2": 5.34, "asymmetry": 0.0, "Vzz_axis": "along c (towards a neighbouring Pd)", "isotope": "121Sb", "quadrupole_coupling_size_MHz": 70.1, "highest_NQR_line_MHz": 21.0}, "Sb2": {"Vzz_1e21_V_per_m2": 12.5, "asymmetry": 0.59, "Vzz_axis": "at 62° to its shortest bond (to Ti)", "isotope": "121Sb", "quadrupole_coupling_size_MHz": 165, "highest_NQR_line_MHz": 46.6}}}, "structure": {"cell": {"a": 10.493, "c": 5.266}, "sites": [["Ti", "4c", 0, 0.5, 0], ["Ti", "16k", 0.0766, 0.2244, 0.2478], ["Pd", "2a", 0, 0, 0], ["Sb", "2b", 0, 0, 0.5], ["Sb", "8j", 0.1635, 0.6635, 0.25]], "relaxed_in": "r²SCAN", "starting_structure": "a guess, made by putting other elements into another crystal's structure, and relaxing or resizing it with learned potentials"}, "ground_state": {"method": "r²SCAN", "program": "our DFT code", "energy_above_hull_meV_per_atom": 0, "magnetic_order": "none"}, "notes_on_the_results": {"notes": ["By Löwdin's projections, Sb1's p orbital along the axis of Vzz holds 1.24 electrons, and the two across it 1.30 each on average; Sb2's p orbital along the axis of Vzz holds 1.26 electrons, and the two across it 1.31 each on average. These counts move charge from anions to cations, so they compare only between sites with like neighbours, and to about 0.03 electron. In our tests an imbalance of under 0.2 electron followed the gradient poorly.", "At Ti1, Ti2 and Pd, a coarser mesh of k-points may change the gradient by up to a quarter, or by 0.04 × 10²¹ V/m² where it is small."]}, "run_times": {"this_property": ["Our DFT code, r²SCAN single point with electric field gradients (16 atoms, 648 k-points): 29 s on 16 vCPUs (AMD EPYC).", "Our DFT code, r²SCAN single point with electric field gradients (16 atoms, 320 k-points): 50 s on 4 vCPUs (AMD EPYC).", "Our DFT code, r²SCAN single point (16 atoms, 320 k-points): 74 s on 4 vCPUs (AMD EPYC).", "Together these used 16 vCPU-minutes."]}}